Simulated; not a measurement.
{"formula": "TiPtAl", "space_group": "P6_3/mmc", "property": "electric field gradients and quadrupole couplings", "method": {"name": "r²SCAN", "program": "dft", "known_error": "These runs use the DFT code's usual PAW data, as the ground state did."}, "notes": ["The gradients are for atoms at rest. Vzz is the tensor's principal value of largest size. A coupling is the size of eQVzz/h, for the isotope's tabulated quadrupole moment Q (Stone, IAEA, INDC(NDS)-0833, 2021). A site's number counts its element's sites in the structure's order.", "Spin–orbit coupling is left out, which can move the gradients at and beside Pt. In our tests it moved some heavy elements' by next to nothing, and Bi's in Bi₂Se₃ by over half.", "We haven't compared a gradient at Pt with measurement, so the known error doesn't cover it.", "The gradients are those of the magnetic state, whose order, uneven filling of the orbitals or slight distortion can give a site a gradient or an asymmetry that the structure's symmetry forbids. Where it makes a site's atoms differ, the largest is given. An NQR line leaves out the hyperfine field of that order, which would split it.", "The remaining notes are on the crystal's structure and ground state.", "A crystal with this formula and space group has been made, but this one began from another, predicted structure, and needn't have the same arrangement of atoms.", "r²SCAN can give a metal moments that are too large, or that the real one lacks, and can choose the wrong order."], "caution": "Some of these results are doubtful; see the notes after them.", "structure": {"cell": {"a": 4.321, "c": 11.571}, "sites": [["Ti", "2a", 0, 0, 0], ["Ti", "2b", 0, 0, 0.25], ["Pt", "4f", "1/3", "2/3", 0.1283], ["Al", "4f", "1/3", "2/3", 0.6032]], "relaxed_in": "r²SCAN", "starting_structure": "a calculated one from the Alexandria database"}, "values": {"sites": {"Ti1": {"Vzz_1e21_V_per_m2": -3.63, "asymmetry": 0.02, "isotope": "49Ti", "quadrupole_coupling_size_MHz": 21.7, "highest_NQR_line_MHz": 4.65}, "Ti2": {"Vzz_1e21_V_per_m2": -5.43, "asymmetry": 0.0, "isotope": "49Ti", "quadrupole_coupling_size_MHz": 32.4, "highest_NQR_line_MHz": 6.95}, "Pt": {"Vzz_1e21_V_per_m2": 8.14, "asymmetry": 0.02, "Vzz_axis": "along c (towards a neighbouring Al)"}, "Al": {"Vzz_1e21_V_per_m2": 3.54, "asymmetry": 0.0, "isotope": "27Al", "quadrupole_coupling_size_MHz": 12.6, "highest_NQR_line_MHz": 3.77}}}, "ground_state": {"method": "r²SCAN", "program": "dft", "energy_above_hull_meV_per_atom": 29, "magnetic_order": "antiferromagnetic"}, "notes_on_the_results": {"notes": ["By Löwdin's projections in the DFT code, Pt's d orbitals hold 8.94 electrons, and dxy + dx²−y² − (dxz + dyz)/2 − dz² is −0.02, with z along the axis of Vzz. These counts move charge from anions to cations, so they compare only between sites with like neighbours, and to about 0.03 electron. A positive imbalance makes Vzz more positive, but uneven p orbitals, which aren't counted, often outweigh it.", "The gradient at Pt is what is left of large parts that cancel.", "At Ti1, Ti2 and Al, a coarser mesh of k-points may change the gradient by up to a quarter, or by 0.04 × 10²¹ V/m² where it is small.", "The remaining notes are on the crystal's structure and ground state.", "The crystal lies 29 meV per atom above another structure of this formula, one built by analogy with a form of HfPtAl, in space group P-62c."]}, "run_times": {"this_property": ["r²SCAN single point with electric field gradients (24 atoms, 480 k-points, spin-polarised): 2.8 min on 16 vCPUs (Intel Xeon).", "r²SCAN single point with electric field gradients on a coarser k-mesh as a check (24 atoms, 240 k-points, spin-polarised): 94 s on 16 vCPUs (Intel Xeon).", "r²SCAN single point (24 atoms, 360 k-points, spin-polarised): 90 s on 16 vCPUs (Intel Xeon).", "Together these used 93 vCPU-minutes."]}}